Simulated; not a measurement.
{"film": "amorphous Ga–Zn oxide (Ga:Zn = 1:5)", "defect": "an oxygen vacancy", "method": "Plane-wave PAW DFT in VASP 6.6.1, with the potentials In_d, Ga_d_GW, Zn, O and H, at 450 eV, in a periodic amorphous cell of about 72 metal atoms, made self-consistent at the one k-point (¼, ¼, ¼). Each run begins with a rough one in PBEsol, which in a charged cell gives a BRMIX warning, as it starts from neutral atoms. Every run is a single point at a structure that r²SCAN relaxed in our DFT code, in a cell that a learned potential had quenched. A defect's structure is a minimum from a search about one site. It needn't be the lowest there, nor its charge the stable one. The cell has one defect for about 100 O, and a uniform background cancels any charge. Its O are matched to the perfect film's by the least movement, which also names any vacant site, and a distance from the defect is from the nearest of that site and its H. r²SCAN and LAK are meta-GGAs, and HSE06 is a screened hybrid. A hyperfine coupling, as ESR or ENDOR sees it, is between the cell's one unpaired electron and a nucleus, with the atoms at rest, scalar relativity and no spin–orbit coupling. It has an isotropic (Fermi contact) part and a dipolar one, and its principal values include both. The core's polarisation is included for O, and left out for the metals. The nuclear g-factors are 5.586 for ¹H, −0.758 for ¹⁷O, 1.231 for ¹¹⁵In, 1.344 for ⁶⁹Ga and 0.350 for ⁶⁷Zn, from PySCF's table. An atom's spin is that within its own sphere, so the atoms' spins add up to less than one, and H's small sphere holds only about 37% of a neutral H atom's. The spread is the share of the atoms over which the spin lies, by the participation ratio of their spins' sizes. The pattern's standard deviation is that in field of all the ESR lines together, resolved splittings included, from the couplings of all the cell's In, Ga and H, taken as those isotopes, over all directions, at a g of 2 and in a much greater field. It isn't one line's width, and where one nucleus gives most of it, ESR may see separate lines. In, Ga and Zn count as bonded to O within 2.65, 2.35 and 2.5 Å, and to H within 2.45, 2.2 and 2.25, and H to O within 1.3.", "film's_making": "The film is modelled by 7 cubic, periodic and stoichiometric cells of 150 atoms, with no surface and no hydrogen of their own. A learned potential cooled each from a melt, at 30 K/ps from 1,900 to 700 K, at no pressure. Most compositions were cooled more slowly, but those like this one then tend to crystallise. 1 more of this film's cells was dropped for beginning to crystallise. r²SCAN relaxed the cells to zero pressure, though a cube keeps a shear stress of about 1 GPa, and aged them: it put a vacancy (neutral, and +2) or a proton at each O, or a hydride beside each metal atom, relaxed, undid that and relaxed again, and kept any form that was over 0.04 eV lower with no O–O or metal–metal bond. A wider search can still find lower ones. A sputtered or ALD film isn't made so, and its structure may differ.", "known_errors": "Such a form is almost never the stable one, and many sites have none. Of about 2,100, 99% lay over the mean of the two neighbouring charges in HSE06, and a neutral H atom by 1.7 to 3.2 eV. In eight small radicals in r²SCAN, each element's largest principal values were on average within 3% of those of PySCF with all electrons. In another, whose spin lies in a p orbital of O, r²SCAN's isotropic part there was 50% too large, and HSE06's 4%. At a Zn with spin in its d shell, the core's term that is left out can exceed the isotropic coupling. In six defects' cells in r²SCAN, four k-points moved the largest isotropic coupling by at most 3%, though in three the gap closed, so a larger cell, which wasn't tried, might not hold the electron so. LAK's and HSE06's values are at r²SCAN's structure, and would differ at their own. No second code has repeated a film.", "lab_check": "Against the largest principal values at ten nuclei, of interstitial Zn in ZnSe, H in CaF₂, muonium in MgO and the radicals ZnH, GaO and InO, HSE06's median miss was 5%, with eight within 30%, which passes our bars of 15% and three quarters. r²SCAN's was 5%, and LAK's 6%. But the only Ga and In among them, in GaO and InO, were 46 and 68% too small in HSE06, 30 and 44% in r²SCAN, and 10 and 12% in LAK. We found no measured coupling of a vacancy, or in a film.", "series": "Hyperfine couplings: oxygen vacancies in amorphous Ga–Zn oxide (Ga:Zn = 1:5)", "cell": {"name": "cell 3, site 84", "atoms_with_no_defect": "Ga12 Zn60 O78", "side_Å": 12.41, "film's_density_g/cm³": 5.27}, "charge": "+1", "metals_about_the_vacant_site_in_the_perfect_film": "Ga2Zn", "atoms_within_4_Å_of_the_defect_or_described_below,_by_their_numbers_in_this_cell,_xyz_in_Å": "the vacant site: 0.00 0.00 0.00; Ga 4: 0.31 -0.55 -1.52; Ga 9: -1.62 -0.27 0.93; Zn 31: 1.62 1.22 0.86; O 132: 0.88 1.00 -2.33; O 94: -0.90 -1.58 1.99; O 106: 0.74 0.76 2.59; O 108: 1.63 -1.84 -1.42; O 112: -1.17 -0.88 -2.57; O 91: -2.06 1.30 1.69; O 90: 2.99 -0.10 0.44; Zn 59: 2.24 -1.98 0.49; O 114: -2.99 -0.45 -0.29; O 86: 1.35 2.97 0.18; Zn 54: 0.61 2.91 -1.63; Ga 3: 0.55 -1.13 3.22; Ga 5: -2.91 -0.42 -2.12; Zn 20: -0.95 1.53 3.27; O 142: 2.20 -1.61 2.57; Zn 42: -1.08 1.38 -3.56; Zn 28: 2.49 0.75 -3.36", "about_this_form": ["This form is a minimum in r²SCAN, but not in HSE06. Relaxing it in HSE06 in our DFT code led to another structure, with a move of 1.4 Å and a formation energy about 0.7 eV lower. All values here, HSE06's included, are at r²SCAN's structure.", "A wider search in r²SCAN has since found a lower form at this site and charge."], "electrons": "one more than O²⁻, OH⁻, H⁻ and H₂ need", "spin's_spread": {"r²SCAN": 0.068, "LAK": 0.069, "HSE06": 0.057}, "atom_with_the_most_spin_in_its_sphere": {"r²SCAN": "Ga 4", "LAK": "Ga 4", "HSE06": "Ga 4"}, "nuclei,_which_are_any_H_and_the_atoms_with_the_most_spin_or_contact_density": [{"nucleus": "⁶⁹Ga of atom 4", "neighbours": "O at 1.84, 1.85 and 1.85 Å; nearest metal Zn at 3.13 Å", "from_the_defect_Å": 1.65, "in_the_perfect_film": "O at 1.82, 1.84, 1.84 and 1.85 Å; nearest metal Zn at 3.05 Å", "moved_from_there_Å": 0.19, "spin_in_s,_p_and_d": {"r²SCAN": "0.056 0.086 0.011", "LAK": "0.056 0.084 0.010", "HSE06": "0.059 0.091 0.013"}, "isotropic_coupling_MHz": {"r²SCAN": 1053, "LAK": 1065, "HSE06": 1094}, "principal_values_MHz": {"r²SCAN": [992, 996, 1172], "LAK": [1000, 1004, 1190], "HSE06": [1029, 1033, 1219]}}, {"nucleus": "⁶⁹Ga of atom 9", "neighbours": "O at 1.80, 1.83 and 1.84 Å; nearest metal Zn at 2.88 Å", "from_the_defect_Å": 1.89, "in_the_perfect_film": "O at 1.84, 1.84, 1.86 and 1.86 Å; nearest metal Zn at 2.84 Å", "moved_from_there_Å": 0.07, "spin_in_s,_p_and_d": {"r²SCAN": "0.014 0.038 0.013", "LAK": "0.013 0.035 0.013", "HSE06": "0.015 0.041 0.014"}, "isotropic_coupling_MHz": {"r²SCAN": 257, "LAK": 236, "HSE06": 258}, "principal_values_MHz": {"r²SCAN": [224, 229, 318], "LAK": [201, 205, 303], "HSE06": [224, 229, 322]}}, {"nucleus": "¹⁷O of atom 112", "neighbours_(and_how_many_O_each_metal_has)": "Ga at 1.84 Å (3 O), Ga at 1.85 Å (4 O), Zn at 1.99 Å (4 O), Zn at 2.47 Å (5 O)", "from_the_defect_Å": 2.96, "in_the_perfect_film": "Ga at 1.84 Å (4 O), Ga at 1.85 Å (4 O), Zn at 1.97 Å (4 O), Zn at 2.48 Å (5 O)", "moved_from_there_Å": 0.04, "spin_in_s,_p_and_d": {"r²SCAN": "0.003 0.050 0.000", "LAK": "0.003 0.053 0.000", "HSE06": "0.003 0.047 0.000"}, "isotropic_coupling_MHz": {"r²SCAN": -26.7, "LAK": -28.9, "HSE06": -27.3}, "principal_values_MHz": {"r²SCAN": [-16.2, -16.3, -47.5], "LAK": [-18.5, -19.0, -49.2], "HSE06": [-17.2, -17.5, -47.1]}}, {"nucleus": "¹⁷O of atom 108", "neighbours_(and_how_many_O_each_metal_has)": "Ga at 1.85 Å (3 O), Zn at 2.01 Å (4 O), Zn at 2.06 Å (4 O), Zn at 2.08 Å (4 O)", "from_the_defect_Å": 2.84, "in_the_perfect_film": "Ga at 1.84 Å (4 O), Zn at 2.02 Å (4 O), Zn at 2.02 Å (4 O), Zn at 2.05 Å (4 O)", "moved_from_there_Å": 0.11, "spin_in_s,_p_and_d": {"r²SCAN": "0.003 0.048 0.000", "LAK": "0.003 0.051 0.000", "HSE06": "0.004 0.046 0.000"}, "isotropic_coupling_MHz": {"r²SCAN": -27.9, "LAK": -30.2, "HSE06": -29.2}, "principal_values_MHz": {"r²SCAN": [-18.0, -18.1, -47.7], "LAK": [-20.5, -20.6, -49.5], "HSE06": [-19.4, -19.7, -48.5]}}, {"nucleus": "⁶⁷Zn of atom 31", "neighbours": "O at 1.90, 1.95 and 2.00 Å; nearest metal Zn at 2.85 Å", "from_the_defect_Å": 2.21, "in_the_perfect_film": "O at 1.94, 1.98, 2.02 and 2.05 Å; nearest metal Zn at 2.96 Å", "moved_from_there_Å": 0.23, "spin_in_s,_p_and_d": {"r²SCAN": "-0.001 0.004 0.008", "LAK": "-0.002 0.004 0.008", "HSE06": "0.000 0.005 0.006"}, "isotropic_coupling_MHz": {"r²SCAN": -6.0, "LAK": -10.3, "HSE06": -2.7}, "principal_values_MHz": {"r²SCAN": [-2.3, -7.6, -8.2], "LAK": [-6.3, -12.0, -12.6], "HSE06": [1.0, -4.3, -4.8]}}, {"nucleus": "⁶⁷Zn of atom 28", "neighbours": "O at 1.93, 1.97, 2.03 and 2.08 Å; nearest metal Zn at 2.86 Å", "from_the_defect_Å": 4.25, "in_the_perfect_film": "O at 1.91, 1.96, 2.04 and 2.08 Å; nearest metal Zn at 2.86 Å", "moved_from_there_Å": 0.09, "spin_in_s,_p_and_d": {"r²SCAN": "0.002 0.002 0.001", "LAK": "0.001 0.002 0.001", "HSE06": "0.002 0.002 0.001"}, "isotropic_coupling_MHz": {"r²SCAN": 6.7, "LAK": 6.1, "HSE06": 6.6}, "principal_values_MHz": {"r²SCAN": [6.1, 6.2, 7.8], "LAK": [5.5, 5.6, 7.2], "HSE06": [6.1, 6.2, 7.5]}}], "ESR_pattern's_standard_deviation_mT": {"whole": {"r²SCAN": 43.5, "LAK": 43.8, "HSE06": 45.1}, "without_the_nucleus_that_adds_most": {"r²SCAN": 10.4, "LAK": 9.7, "HSE06": 10.5}}, "run_times": ["r²SCAN single point with spin, and hyperfine couplings, in VASP (149 atoms): 1,193 s on 16 vCPUs (AMD EPYC).", "LAK single point with spin, and hyperfine couplings, in VASP (149 atoms): 1,031 s on 16 vCPUs (AMD EPYC).", "HSE06 single point with spin, and hyperfine couplings, in VASP (149 atoms): 4,155 s on 32 vCPUs (Intel Xeon)."]}